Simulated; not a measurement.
{"material": "amorphous Si₈₀La₂₀ oxynitride with 62% N", "family": "silicate glasses and oxynitrides", "design": {"base": "Si", "second": "La", "second_percent": 20, "third": null, "third_percent": 0, "fourth": null, "fourth_percent": 0, "nitrogen": 62}, "nominal_atomic_percent": {"La": 8.16, "N": 36.7, "O": 22.49, "Si": 32.65}, "method": "One cell of this glass, which learned potentials quenched from the melt and DFT then relaxed. One cell's values scatter about the glass's. Springs kept the hot anions from pairing. So fast a quench leaves more disorder than a real glass has, and the composition may really crystallise or unmix. VASP then calculated the cells in r²SCAN+rVV10 at one k-point, without spin. A cell counts as relaxed if no force is over 0.15 eV/Å. A learned potential proposes how the ions follow a strain or a field, and directions in which it slides are pinned. That can leave one cell's modulus a fifth too high. The moduli are Voigt's averages, an upper bound. Neighbours are counted within 1.32 times the cation's usual distance to its three nearest anions, and their means are over the cations. The mean bond length averages each kind of bond's median. The formation energy is from the elements' crystals and molecules, whose runs had their own cutoff and k-meshes, with no correction. The electrons' responses are plain r²SCAN's. The spectrum is of independent electrons on a finer mesh, with the empty bands raised by HSE06's shift. Tauc's line is fitted where α is 30,000 to 200,000 per cm, and no gap is given where it ends well below the cells' lowest transitions. The index is at 633 nm, from ε∞ in a finite field, with that spectrum's dispersion.", "check_against_measurements": {"summary": "Against measurements on dense films and bulk glasses of oxides and oxynitrides, this method's mean error, and its root-mean-square error in a change, were: density 1% low and 5% (45 cases); Young's modulus 18% low and 21% (29 cases); index 1% high and 3% (34 cases); dielectric constant κ 3% low and 37% (76 cases); Tauc gap 13% low and 23% (31 cases, and 1 with no value). Over amorphous materials of all sorts, they were 1% high and 2% for 50 bond lengths, and 1% high and 13% for 53 coordination numbers. No formation energy or thermal conductivity was compared.", "properties": {"density": {"bar": "met", "least_change_taken_as_resolved": "12%"}, "Young's modulus": {"bar": "missed, with an error in a change of 21% (23% among films), against a bar of 11% and 64% for predicting no change", "least_change_taken_as_resolved": "26%"}, "refractive index": {"bar": "missed, with an error in a change of 4.1% among films, against a bar of 3.5% and 19% for predicting no change", "least_change_taken_as_resolved": "7%"}, "dielectric constant κ": {"bar": "missed, with an error in a change of 37% (45% among films), against a bar of 15% and 90% for predicting no change", "least_change_taken_as_resolved": "45%"}, "Tauc gap": {"bar": "missed, with an error in a change of 23%, against a bar of 9% and 39% for predicting no change", "least_change_taken_as_resolved": "26%"}, "mean bond length": {"bar": "missed, with an error in a change of 2.7% among films, against a bar of 2% and 22% for predicting no change", "least_change_taken_as_resolved": "4%"}, "mean coordination number": {"bar": "missed, with an error in a change of 13% (15% among films), against a bar of 10% and 69% for predicting no change", "least_change_taken_as_resolved": "17%"}}}, "atoms_in_the_cell": {"La": 8, "N": 36, "O": 22, "Si": 32}, "density_g_per_cm3": 3.69, "youngs_modulus_gpa": 115.57, "mean_coordination": 4.475, "mean_bond_length_angstrom": 1.958, "formation_energy_ev_per_atom": -1.896, "static_dielectric_constant": 12.546, "refractive_index": 1.942, "tauc_gap_ev": 4.444, "bulk_modulus_gpa": 85.267, "shear_modulus_gpa": 45.354, "electronic_dielectric_constant": 3.669, "hse06_gap_between_levels_at_gamma_ev": 4.158, "failures": [], "structure_from_the_learned_potential": {"cubic_cell_side_angstrom": 10.873, "positions_angstrom": {"La": [[1.691, 9.884, 0.564], [6.612, 1.786, 8.713], [1.51, 7.544, 3.719], [4.592, 6.739, 5.677], [8.746, 9.716, 1.002], [6.908, 10.085, 4.335], [8.926, 5.66, 6.535], [4.088, 4.883, 0.858]], "N": [[3.765, 3.684, 3.059], [10.829, 2.544, 10.156], [0.714, 5.582, 10.297], [6.256, 8.564, 9.582], [7.82, 8.04, 2.51], [5.007, 2.94, 5.566], [10.368, 10.693, 9.35], [3.385, 8.688, 10.139], [5.235, 7.78, 1.122], [8.961, 8.318, 9.734], [3.38, 0.666, 1.121], [7.96, 1.321, 5.242], [0.794, 9.513, 4.754], [2.085, 5.627, 2.019], [9.978, 9.427, 7.109], [7.734, 0.893, 2.459], [9.647, 7.461, 4.824], [8.194, 1.225, 10.541], [6.677, 3.285, 3.584], [7.273, 6.325, 8.299], [0.807, 8.293, 9.259], [7.56, 3.436, 6.968], [8.555, 5.443, 3.244], [9.152, 1.457, 7.887], [2.122, 0.821, 9.441], [6.499, 5.409, 5.272], [2.148, 2.784, 5.668], [5.904, 5.721, 2.503], [10.279, 3.014, 5.893], [7.47, 6.347, 0.208], [10.6, 7.151, 2.086], [9.349, 2.901, 3.331], [10.393, 4.505, 1.268], [4.723, 6.249, 9.713], [7.868, 3.578, 1.119], [2.984, 3.044, 10.331]], "O": [[4.933, 1.275, 3.458], [0.713, 0.883, 6.966], [3.844, 1.081, 7.084], [2.938, 8.858, 2.275], [5.428, 10.115, 2.19], [0.421, 1.269, 3.98], [9.336, 10.102, 4.394], [2.729, 5.717, 4.632], [5.792, 1.701, 0.871], [4.925, 8.326, 3.922], [6.392, 4.155, 9.786], [10.739, 6.111, 7.734], [1.285, 3.232, 8.085], [0.914, 3.941, 3.689], [4.538, 0.633, 9.421], [5.215, 4.689, 7.477], [10.763, 10.329, 2.136], [2.404, 6.876, 8.118], [5.778, 8.527, 6.68], [9.012, 4.478, 9.728], [6.815, 10.615, 7.763], [2.965, 9.614, 7.74]], "Si": [[0.869, 2.516, 6.681], [9.625, 1.377, 9.643], [10.456, 4.232, 10.471], [9.183, 7.078, 3.15], [4.844, 0.748, 1.899], [3.449, 1.427, 10.522], [5.013, 2.896, 3.814], [10.29, 0.173, 7.613], [10.776, 2.796, 4.199], [6.889, 5.014, 3.635], [7.463, 1.878, 1.082], [7.922, 2.056, 3.727], [4.54, 8.7, 2.383], [3.282, 0.218, 8.35], [0.565, 5.862, 1.264], [9.09, 4.148, 2.241], [2.409, 4.607, 3.427], [3.583, 2.342, 6.134], [2.484, 8.397, 8.769], [6.168, 4.046, 6.246], [1.579, 2.498, 9.51], [7.619, 7.343, 9.622], [5.862, 5.476, 8.792], [6.289, 9.168, 8.022], [4.819, 7.823, 10.319], [8.701, 2.298, 6.41], [6.678, 6.958, 1.675], [7.688, 4.68, 10.694], [10.169, 9.007, 8.864], [10.851, 10.61, 3.749], [10.166, 8.979, 5.404], [0.886, 6.542, 8.867]]}}, "structure_relaxed_by_dft": {"cubic_cell_side_angstrom": 10.886, "positions_angstrom": {"La": [[1.674, 9.938, 0.53], [6.6, 1.75, 8.737], [1.521, 7.591, 3.672], [4.719, 6.683, 5.359], [8.745, 9.747, 1.038], [6.882, 10.118, 4.383], [8.947, 5.634, 6.589], [4.098, 4.91, 0.835]], "N": [[3.77, 3.72, 3.048], [10.834, 2.554, 10.142], [0.7, 5.595, 10.308], [6.267, 8.559, 9.521], [7.843, 8.068, 2.542], [4.995, 2.987, 5.558], [10.383, 10.688, 9.401], [3.398, 8.698, 10.166], [5.264, 7.808, 1.116], [8.972, 8.304, 9.807], [3.354, 0.719, 1.127], [7.955, 1.321, 5.232], [0.786, 9.5, 4.802], [2.077, 5.627, 2.002], [9.971, 9.4, 7.156], [7.738, 0.897, 2.447], [9.659, 7.438, 4.842], [8.194, 1.223, 10.558], [6.674, 3.292, 3.548], [7.308, 6.282, 8.362], [0.824, 8.309, 9.282], [7.561, 3.376, 7.028], [8.577, 5.449, 3.218], [9.137, 1.398, 7.901], [2.129, 0.844, 9.447], [6.635, 5.344, 5.329], [2.136, 2.738, 5.638], [5.881, 5.843, 2.69], [10.278, 2.993, 5.906], [7.443, 6.338, 0.257], [10.613, 7.153, 2.096], [9.356, 2.9, 3.332], [10.402, 4.506, 1.257], [4.735, 6.256, 9.732], [7.876, 3.587, 1.117], [2.977, 3.086, 10.33]], "O": [[4.92, 1.294, 3.456], [0.7, 0.856, 6.99], [3.874, 1.125, 7.131], [2.939, 8.908, 2.212], [5.444, 10.184, 2.104], [0.395, 1.247, 3.997], [9.338, 10.09, 4.441], [2.685, 5.742, 4.604], [5.781, 1.763, 0.87], [4.912, 8.471, 3.875], [6.379, 4.145, 9.814], [10.745, 6.164, 7.758], [1.287, 3.232, 8.065], [0.908, 3.921, 3.675], [4.543, 0.647, 9.467], [5.224, 4.666, 7.5], [10.785, 10.289, 2.176], [2.415, 6.876, 8.156], [5.923, 8.384, 6.574], [9.014, 4.481, 9.739], [6.628, 10.62, 7.633], [3.015, 9.626, 7.76]], "Si": [[0.871, 2.486, 6.675], [9.627, 1.368, 9.657], [10.462, 4.237, 10.475], [9.203, 7.088, 3.163], [4.826, 0.801, 1.883], [3.441, 1.47, 10.536], [5.013, 2.922, 3.803], [10.297, 0.136, 7.649], [10.778, 2.785, 4.208], [6.944, 5.008, 3.669], [7.462, 1.893, 1.078], [7.921, 2.058, 3.718], [4.55, 8.786, 2.312], [3.3, 0.23, 8.373], [0.553, 5.868, 1.26], [9.11, 4.145, 2.235], [2.387, 4.612, 3.405], [3.583, 2.349, 6.132], [2.508, 8.401, 8.79], [6.193, 4.018, 6.295], [1.576, 2.525, 9.505], [7.624, 7.332, 9.664], [5.861, 5.469, 8.8], [6.269, 9.12, 7.935], [4.842, 7.84, 10.316], [8.705, 2.262, 6.428], [6.685, 6.987, 1.735], [7.687, 4.686, 10.708], [10.176, 8.99, 8.918], [10.857, 10.595, 3.793], [10.172, 8.95, 5.445], [0.9, 6.559, 8.89]]}}, "run_times": ["melt and quench on the learned potential PET-MAD-S 1.6 (with VASP's single points, to correct its pressure), 6 runs (98 atoms): 4,483 to 6,243 s each on 4 vCPUs (AMD EPYC, Intel Xeon).", "r²SCAN+rVV10 relaxation in VASP, 6 runs (98 atoms): 211 to 3,612 s each on 16 vCPUs (AMD EPYC, Intel Xeon).", "r²SCAN response to a field in VASP, 4 runs (98 atoms): 1,057 to 2,332 s each on 16 vCPUs (AMD EPYC, Intel Xeon).", "r²SCAN+rVV10 force constants in VASP, 4 runs (98 atoms): 633 to 753 s each on 16 vCPUs (AMD EPYC).", "r²SCAN+rVV10 elastic constants in VASP, 6 runs (98 atoms): 583 to 2,440 s each on 16 vCPUs (AMD EPYC).", "HSE06 levels in VASP, 4 runs (98 atoms): 186 to 259 s each on 16 vCPUs (AMD EPYC).", "r²SCAN optical spectrum in VASP, 4 runs (98 atoms): 487 to 873 s each on 16 vCPUs (AMD EPYC, Intel Xeon)."]}